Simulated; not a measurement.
{"formula": "BaNi(CO3)2", "space_group": "R-3m", "property": "magnetic ground state among collinear orders", "method": {"name": "r²SCAN+U (U = 2.4 eV on Ni)", "program": "dft", "known_error": "On oxides and halides with a U in our tests, it told rightly whether a magnet has a net moment or is an antiferromagnet in 158 of 184, missed measured ordered moments by 0.3 μB on average, and gave an order to 10 of 11 that really have none. Its competing phases and elements may have used one too. Put on one zero, their energies agreed within 0.13 meV per atom in nine of ten, but about one magnetic run in fifty ended in another state."}, "notes": ["The moments are spins alone, and a site's is that within a sphere whose radius is about 0.4 of its atom's shortest bond.", "In our tests on oxides of divalent Mn or Ni, the gap in r²SCAN with a U was mostly too narrow, by up to 1.8 eV."], "caution": "Some of these results are doubtful; see the notes after them.", "values": {"magnetic_order": "antiferromagnetic", "kind_of_order_is_decided_in_this_method": true, "net_moment_μB_per_formula_unit": 0.0, "site_moments_μB": {"Ni": [1.74, -1.74]}, "list_of_orders": [{"order": "the ground state's order (spins opposed in 2/3 of the Ni–Ni pairs at 5.01 Å and 2/3 at 6.26 Å)", "energy_meV_per_magnetic_atom": -12.3}, {"order": "spins opposed in 2/3 of the Ni–Ni pairs at 5.01 Å and 1/3 at 6.26 Å", "energy_meV_per_magnetic_atom": -12.3}, {"order": "spins opposed in none of the Ni–Ni pairs at 5.01 Å and all at 6.26 Å", "energy_meV_per_magnetic_atom": 0.0}, {"order": "parallel spins", "energy_meV_per_magnetic_atom": 0}]}, "structure": {"cell": {"a": 5.01, "c": 16.669}, "sites": [["Ba", "3a", 0, 0, 0], ["Ni", "3b", 0, 0, 0.5], ["C", "6c", 0, 0, 0.24], ["O", "18h", 0.1479, 0.8521, 0.2433]], "relaxed_in": "r²SCAN+U (U = 2.4 eV on Ni)", "starting_structure": "a calculated one from the Alexandria database"}, "ground_state": {"method": "r²SCAN+U", "program": "dft", "energy_above_hull_meV_per_atom": 41}, "notes_on_the_results": {"notes": ["By their coarse meshes of k-points, the list's energies can be several meV off.", "Spins are opposed in 2/3 of the Ni–Ni pairs at 5.01 Å and in 2/3 at 6.26 Å. The spins form alternating (012) layers, 3.8 Å apart.", "This is the lowest state found from five collinear starts. The list's distances and energies, per Ni, are from rougher runs with fewer k-points, on the structure relaxed from parallel spins. With the full k-points, and relaxed only where that promised a gain, this state lies 12.2 meV per Ni below parallel spins. Relaxing this order promised next to no gain, so its structure is the one to which the parallel start relaxed. The list leaves out the state without moments, which lies at +2522.", "By our own fit to the orders' energies, the Ni–Ni pairs at 5.01 Å favour opposed spins, yet this order has 1/3 of them parallel. So a non-collinear order, which this search leaves out, may be lower."]}}